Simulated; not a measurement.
{"formula": "CaFeSi2O6", "space_group": "C2/c", "property": "the elastic constants, and the bulk, shear and Young's moduli, in HSE06", "method": {"name": "small strains in HSE06, starting from the crystal as relaxed in HSE06", "program": "dft", "run_in": "HSE06", "as_run": ["The DFT code strained the relaxed crystal in HSE06. Its stresses aren't corrected for its coarse k-mesh, since we make no such correction for a magnetic insulator."], "by_quantity": ["bulk modulus: HSE06, Hill's mean"], "in_general": "The crystal is relaxed in HSE06, with D3 dispersion if its ground state is in HSE06+D3 or has layers, chains or molecules, and strained slightly along each independent direction, in its magnetic order. Each cell's atoms are relaxed on a coarse k-mesh, and r²SCAN's change of stress on a fine one corrects for that, except in magnetic, correlated or nearly gapless insulators. The moduli are Hill's means at 0 K. The DFT code relaxes the crystal and each strained cell's atoms, and gives the stresses. Our own scripts combine them and fit the constants."}, "notes": ["The DFT code strained the relaxed crystal in HSE06. Its stresses aren't corrected for its coarse k-mesh, since we make no such correction for a magnetic insulator."], "values": {"bulk_modulus_in_HSE06_in_GPa": 108, "shear_modulus_in_HSE06_in_GPa": 48, "Young's_modulus_in_HSE06_in_GPa": 125}, "structure": {"cell": {"a": 9.87, "b": 9.059, "c": 5.27, "beta": 105.15}, "sites": [["Ca", "4e", 0, 0.2023, 0.25], ["Fe", "4e", 0, 0.5922, 0.25], ["Si", "8f", 0.2119, 0.092, 0.7646], ["O", "8f", 0.1198, 0.4092, 0.1539], ["O", "8f", 0.1355, 0.2451, 0.6769], ["O", "8f", 0.1506, 0.0173, 0.0013]], "relaxed_in": "HSE06", "starting_structure": "a measured one from the Crystallography Open Database"}, "notes_on_the_results": {"notes": ["Elastic constants in GPa (atoms relaxed under strains of about 1%, x along a and y in the plane of a and b): C₁₁ = 198, C₁₂ = 79.1, C₁₃ = 61.8, C₂₂ = 168, C₂₃ = 63.2, C₃₃ = 258, C₄₄ = 66.7, C₅₅ = 40.4, C₆₆ = 22.0, C₁₅ = 22.7, C₂₅ = 17.4, C₃₅ = 29.4, C₄₆ = −3.9.", "A polycrystal, by Hill's mean: bulk modulus 108 GPa, shear modulus 47.7 GPa, Young's modulus 125 GPa, Poisson's ratio 0.31."]}, "run_times": {"this_calculation": ["HSE06 relaxation in a fixed cell for the elastic constants, 9 runs (20 atoms, 45 k-points, spin-polarised): from 13 min (3 steps) to 1.9 h (11 steps) on 16 vCPUs, summing to 8.7 h."]}}